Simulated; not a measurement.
{"formula": "LuVO4", "space_group": "I4_1/a", "property": "point defect", "of": {"defect": "V vacancy"}, "method": {"name": "r²SCAN supercell at one k-point, searched from several starting structures in PBEsol, corrected for its size, and set against HSE06's band edges", "program": "VASP 6.6.1, with our DFT code for the band edges and the permittivity, our DFT code for the search for higher spins, and pydefect 0.10.1 for the correction", "known_error": "This sort of defect wasn't checked systematically, but donors' levels deeper than 0.1 eV were 0.4 eV from measured ones on average, and anion vacancies' 0.6 eV; formation energies were 0.5 eV off for Schottky and Frenkel pairs, nearly all in halides, and a like calculation of neutral oxygen vacancies was 0.8 eV off."}, "notes": ["Charges from +3 to −5 were calculated, in a supercell of 60 atoms whose images lie 9.6 Å apart. There, at one mean-value k-point, away from Γ, VASP relaxed 59 defect structures with PBEsol, and then, with r²SCAN, the best at each charge that the defect held. A relaxation stops, often at its first step in the second functional, once it is predicted to gain under 4 meV more in the first or 8 meV in the second, and that gain is counted. One that runs out of steps may have up to 50 meV left. The size correction (after Kumagai and Oba) uses a static permittivity of 12.2 to 17.7 by axis.", "The remaining notes are on the crystal's structure and ground state.", "A real form can lie above another if it is made at high pressure or temperature. DFT can also misrank two forms, as r²SCAN puts rutile above anatase, and hcp Co above bcc.", "In our tests on thirteen oxides of pentavalent V, the gap in r²SCAN was from 13% narrower than the measured one to 30% wider, and more often wider."], "caution": "Some of these results are doubtful; see the notes after them.", "values": {"host_band_gap_eV": 4.17, "stable_charges": null, "transition_levels": [{"charges": "+3/+2", "above_valence_band_eV": null, "below_conduction_band_eV": null}, {"charges": "+2/+1", "above_valence_band_eV": 1.37, "below_conduction_band_eV": 2.8}, {"charges": "+1/0", "above_valence_band_eV": 2.08, "below_conduction_band_eV": 2.09}, {"charges": "0/-1", "above_valence_band_eV": 2.48, "below_conduction_band_eV": 1.69}, {"charges": "-1/-2", "above_valence_band_eV": 2.65, "below_conduction_band_eV": 1.53}, {"charges": "-2/-5", "above_valence_band_eV": null, "below_conduction_band_eV": null}], "formation_energy_with_fermi_level_at_valence_band_top_eV": {"+3": null, "+2": 2.89, "+1": 4.26, "0": 6.34, "-1": 8.83, "-2": 11.47, "-3": 14.53, "-4": null, "-5": null}, "formation_energy_with_fermi_level_in_mid_gap_eV": 6.34, "growth_for_these_energies": {"favours_the_defect": "most", "chemical_potentials_from_elements_at_0_K_eV": {"V": -6.96}, "in_equilibrium_with": ["O₂ gas at 1000 K and 1 bar", "solid Lu₂O₃ from the Materials Project"]}, "opposite_growth": {"chemical_potentials_from_elements_at_0_K_eV": {"V": -2.11}, "in_equilibrium_with": ["solid V₂O₃ from the Materials Project", "solid LuVO₃ from the Materials Project"], "adds_to_formation_energy_eV": 4.86}, "unpaired_electrons": {"+3": 2, "+2": 1, "+1": 0, "0": 1, "-1": 0, "-2": 1, "-5": null}}, "structure": {"origin_choice": 2, "cell": {"a": 4.97, "c": 10.991}, "sites": [["Lu", "4a", 0, 0.25, 0.125], ["V", "4b", 0, 0.25, 0.625], ["O", "16f", 0.1502, 0.006, 0.2938]], "relaxed_in": "r²SCAN", "starting_structure": "a calculated one from the Materials Project"}, "ground_state": {"method": "r²SCAN", "program": "our DFT code", "energy_above_hull_meV_per_atom": 21, "magnetic_order": "none"}, "notes_on_the_results": {"notes": ["Aligned by the mean electrostatic potential, HSE06's valence-band top lies 0.71 eV below r²SCAN's, and its conduction-band bottom 0.56 eV above r²SCAN's, whose gap is 2.91 eV with the supercell's settings. Unless it is said below, a deep level stays put while those edges move, so its depth changes by that edge's shift.", "At a charge of −5, its 4 nearest O (at first 1.72 Å away) move about 0.4 Å outwards. At a charge of −2, with one unpaired electron and 90% of the atoms' spin on two O, one O atom nearby moves 1.2 Å, and then has 1 O at 1.33 Å. At a charge of −1, one O atom nearby moves 2.0 Å, into the empty site, and then has 2 O at 1.46 Å. At a charge of 0, with one unpaired electron and 67% of the atoms' spin on two O, one O atom nearby moves 1.9 Å, into the empty site, and then has 2 O at 1.40 to 1.43 Å. At a charge of +1, one O atom nearby moves 1.4 Å towards the site, and then has 2 O at 1.44 Å, while one other O atom moves 1.4 Å towards the site, and 4 atoms have between them formed 3 O–O bonds of 1.44 Å.", "At a charge of −3 it or the atoms near it can rearrange, but the best such structure that was found seems to miss being stable by 0.04 eV (which isn't settled) where it comes nearest: one O atom nearby moves 1.4 Å, and then has 1 O at 1.47 Å.", "Where a closed shell's last filled and first empty orbitals lay close in energy and were at least partly localised, our DFT code relaxed it in r²SCAN both without spin and as a triplet. For the charge of +3, where they lay 0.24 eV apart, the triplet was then relaxed in VASP too, and there it lies 0.27 eV lower than the closed shell, and so takes its place. No state with opposed spins and no net moment was sought.", "At a charge of +1 the defect can capture an electron from the conduction-band bottom, which frees 2.10 eV. Its luminescence isn't settled, since with the atoms held the charge of 0 didn't stay on the defect, so these numbers are only for information. The atoms then move, by 8.6 amu^½ Å in mass-weighted distance, and give 1.72 eV to phonons, so the emission peaks at 0.37 eV. Of that relaxation, 0.18 eV is the correction for the cell's size, mostly for the ions' polarisation beyond it. The motion and its forces are only those within the cell. By the forces that set off that motion, the phonons' mean energy is 17 meV, and so the Huang–Rhys factor is 103. That makes the band 0.40 eV wide at half its height in the cold, and 0.71 eV at 300 K. The two states' parabolas cross 0.02 eV up, which is the classical barrier to capture without light. Any error in HSE06's gap passes into these energies. Stiff modes rule the phonons' mean energy, so the Huang–Rhys factor is a lower bound. By these energies so much of what the capture frees goes to phonons that it would hardly give light, so its peak and width are only for information. In our tests in GaN, this method's emission peaks were 0.15 to 0.9 eV too low.", "At a charge of −3 or above, the vacancy's holes can bond the anions around it in many ways. So further starting structures brought those anions together, or moved one towards the empty site. The most promising new structures, if any, were also relaxed in r²SCAN, and count where it finds them clearly lower. A still lower one isn't ruled out. At a charge of −5 the correction for the cell's size is 4.2 eV. It takes the charge as a point, and hasn't been tested here at so high a charge, so what rests on that state is less sure than usual.", "This method gives each carrier all of its band edge's move from r²SCAN to HSE06, or none of it, though a carrier may really take a part. Carriers that several atoms near the defect share are given none, which may leave the calculated state too low at a charge of +3. So the energy at a charge of +3 turns on that, and isn't settled. That leaves the list of stable charges and the level (+3/+2) unsettled.", "Where this defect's charge is +3, +2 or +1, an atom has left its site, or a carrier lies some way off, so the defect has no clear centre. The size correction's point charge is then put at whichever of several places, among the defect's parts, makes the correction largest. One point charge describes so extended a defect only roughly, so those energies and their levels are less sure.", "With the Fermi level at the conduction-band bottom, Lu on V's site and a distant vacancy of Lu together seem to cost less, so there this vacancy may turn into such a pair.", "These numbers aren't settled, and are only for information. The charges that came out stable are +3, +2, +1, 0, −1, −2 and −5. With the Fermi level at the valence-band top, the formation energy came out at 2.45 eV at a charge of +3. Counted from the valence-band top, the runs put the level (+3/+2) at 0.44 eV.", "O₂ is taken as no richer than at 1000 K and 1 bar, and all else is at 0 K. With the Fermi level near enough to the conduction-band bottom its energy is below zero, so it would form until it had pushed the Fermi level back.", "The size correction reaches 4.2 eV, so the energy at a charge of −3, −4 and −5 is less sure. The charge −1 is stable by only 0.08 eV, which is within this method's error, so it may not be stable at all. Its structure at a charge of +3 and +2 isn't described here, and may differ by bonds that are broken or made. Only the nearest neighbours are listed, so longer bonds may be left out. In such a compound of V, HSE06's gap may be too wide as well as too narrow, and the levels' depths err with it. The edges' error also passes into the formation energies of charged states, and of those with a shallow or localised carrier.", "Separate calculations, on this crystal or similar ones, suggest that, at a charge of −4 or −5, the vacancy may have a lower structure than this search found, in which an atom of another element has left its own site for the empty one. So the values that this is estimated to change most aren't given, and others may be off by some tenths of an eV. The other values and notes are for the structures that were found, which may persist behind a barrier that wasn't calculated.", "The remaining notes are on the crystal's structure and ground state.", "The crystal's relaxation began in space group C2/c with 12 atoms in the primitive cell, and ended within 0.03 Å of the higher symmetry of space group I4_1/a.", "The crystal lies 21 meV per atom above another structure of this formula, a measured one (COD 9013518) in space group I4_1/amd."]}, "run_times": {"this_property": ["Our DFT code, r²SCAN single point (12 atoms, 75 k-points): 6 s on 4 vCPUs (AMD EPYC).", "Our DFT code, HSE06 single point with band energies (12 atoms, 75 k-points, bands at 2 k-points): 39 s on 16 vCPUs (AMD EPYC).", "Our DFT code, r²SCAN single point with band energies (12 atoms, 128 k-points, bands at 4 k-points): 9 s on 4 vCPUs (AMD EPYC).", "Our DFT code, r²SCAN DFPT Γ-point phonons, permittivity and Born charges with their ground state (12 atoms, 128 k-points, further k-points of its own for the field's response): 24 s on 16 vCPUs (AMD EPYC).", "pydefect, finite-size charge corrections, 72 runs: 2 to 4 s each on 4 vCPUs, summing to 3.1 min.", "Our DFT code, r²SCAN relaxation of a supercell's atoms, to compare its spins, 2 runs (59 atoms, 1 k-point): 1.9 min (4 steps) and 3.0 min (spin-polarised, 5 steps) on 4 vCPUs (Intel Xeon).", "Its runs, timed or not, include those on the perfect crystal, and any on an element, but not those behind its hull of competing phases."]}}